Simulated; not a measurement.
{"formula": "Bi2InTaO7", "space_group": "Imma", "property": "spin–orbit splittings at the band edges", "method": {"name": "r²SCAN with spin–orbit coupling", "program": "dft", "known_error": "In our tests on 11 semiconductors with no atom heavier than tellurium, r²SCAN's split-off energies were typically 5% under the measured ones (in Carrier and Wei, arXiv:cond-mat/0403409), while its gaps are usually too narrow, and its spin splittings have had only one test against measurement (Sakano et al., arXiv:1205.3005)."}, "notes": ["The bands, and so the gap, were made self-consistent with spin–orbit coupling, with no atom moved.", "The crystal has an inversion, which with time reversal keeps every level twofold, so no band's spins are split.", "Coordinates of k are in the reciprocal axes of the conventional cell.", "The remaining notes are on the crystal's structure and ground state.", "With spin–orbit coupling a gap in r²SCAN is usually too narrow, so it needn't be nearer the real one than the gap without."], "values": {"r²SCAN_gap_without_the_coupling_eV": 2.53, "r²SCAN_gap_with_the_coupling_eV": 2.15, "valence_top_at": "zone-boundary point k = (0, 0, 1)", "conduction_bottom_at": "zone-boundary point k = (0, 0, 1)", "valence_spin_splitting_meV": 0, "valence_spin_splitting_coefficient_α_eV_Å": 0, "conduction_spin_splitting_meV": 0, "conduction_spin_splitting_coefficient_α_eV_Å": 0}, "measured": ["Measured on Bi2InTaO7 (Fd-3m): band gap 2.81 eV."], "structure": {"cell": {"a": 7.487, "b": 7.577, "c": 10.688}, "sites": [["Bi", "4a", 0, 0, 0], ["Bi", "4c", 0.25, 0.25, 0.25], ["In", "4d", 0.25, 0.25, 0.75], ["Ta", "4b", 0, 0, 0.5], ["O", "4e", 0, 0.25, 0.1296], ["O", "4e", 0, 0.25, 0.4536], ["O", "4e", 0, 0.25, 0.8493], ["O", "16j", 0.1947, 0.0258, 0.6258]], "relaxed_in": "r²SCAN", "starting_structure": "a calculated one from the Materials Project"}, "ground_state": {"method": "r²SCAN", "program": "dft", "energy_above_hull_meV_per_atom": 54, "magnetic_order": "none"}, "notes_on_the_results": {"notes": ["Without the coupling, neither edge is a threefold level that lies clear of the other bands, so no split-off energy is given.", "The remaining notes are on the crystal's structure and ground state.", "Without spin–orbit coupling, a wide gap in r²SCAN of an oxide of Bi is typically within about 10% of the measured edge of absorption."]}, "run_times": {"this_property": ["r²SCAN+SOC single point with band energies (22 atoms, 3×3×3 k-mesh, with a search for the band edges over many further k-points): 14 s on 16 vCPUs (AMD EPYC)."]}}